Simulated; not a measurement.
{"material": "Cu(111) on Bi₂O₃(010) (bismite structure)", "family": "metal films on oxides and halides", "design": {"metal": "Cu(111)", "substrate": "Bi2O3(010)"}, "interface": "Cu(111) on Bi₂O₃(010) (bismite structure)", "metal_structure": "fcc", "model": "A clean film on a clean face, at 0 K. It is strained to a common cell with at least six of its atoms to a layer, and never to a smaller one or a multiple of that, even where the two lattices match, so it usually meets the face at many different sites. The work of adhesion is the work to part them, or twice the metal's surface energy if that is less. The contact angle follows from it by the Young–Dupré equation.", "method": "r²SCAN+rVV10 with PAW at 450 eV, in the DFT code. The learned potential PET-MAD searched for the face's reconstruction and the film's placing, and DFT relaxed the lowest that it found, with the ceramic's lower half held and the film's outer layers rigid. There is no dipole correction. Each material's crystal and surface energy, and an insulator's band edges, were calculated once beforehand, and aren't among this design's timed runs.", "check_against_measurements": {"summary": "The work of adhesion was compared with published wetting, mostly read at second hand (Harding 1970, Ogino 1973, Li 1992, Gladkikh 2015, and others). Nearly all is of liquid drops, whose works were divided by 0.78, the median ratio of the liquids' measured tensions to the calculated surface energies. On 46 pairs, changes were 0.73 J/m² off, against 0.84 for predicting none, but changes of substrate alone were no better than predicting none, and Fe, Co and Ni on silica came out about 1 J/m² too low. So the least change is supported only for a change of metal. A single contact angle, fitted to all pairs, does better, at 0.60. Pairs that reacted in the laboratory were left out, though some are allowed here, such as Ti on MgO. The angle was not scored, and the height and the barrier are unchecked. Three pairs that were found later, on Y₂O₃ and BaTiO₃, were missed by 0.4 to 0.6 J/m², and leave those figures nearly as they are. Only 16 of the listed crystals were compared, so the rest are unchecked, as are films of Sb, Bi and compounds.", "properties": {"work of adhesion": {"bar": "missed, with an error in a change of 0.73 J/m² where at most 0.45 was allowed, and 73% of signs right where 80% were needed", "least_change_taken_as_resolved": "0.8 J/m²"}}, "failed": {"a work of adhesion's change between two substrates": "an error in a change of 0.68 J/m², against a bar of 0.45 and 0.60 for predicting no change"}}, "warnings": ["There is no spin–orbit coupling, which weakens the bonds of metallic bismuth, and lowers the conduction edge of a compound of lead or bismuth."], "work_of_adhesion_J_per_m2": 0.73, "work_to_part_J_per_m2": 0.73, "work_to_part_before_sides_relax_J_per_m2": 0.95, "work_to_part_by_PET_MAD_J_per_m2": 0.48, "given_back_as_sides_relax_J_per_m2": {"film": 0.07, "ceramic": 0.15}, "contact_angle_degrees": 127, "metal_surface_energy_J_per_m2": 1.85, "ceramic_surface_energy_mean_of_both_faces_J_per_m2": 0.48, "first_layer_above_highest_ceramic_atom_angstrom": 1.96, "first_layer_to_nearest_ceramic_atom": {"Cu–O": {"least_angstrom": 1.99, "mean_angstrom": 3.19, "film_atoms": 15, "film_atoms_near_the_least": 3, "near_means_within_angstrom": 0.35}, "Cu–Bi": {"least_angstrom": 2.62, "mean_angstrom": 3.36, "film_atoms": 15, "film_atoms_near_the_least": 2, "near_means_within_angstrom": 0.35}}, "in_the_top_angstrom_of_a_cell_of_the_bare_face": "1 O and 1 Bi", "area_angstrom2": 80.5, "film_principal_strains": [0.0257, -0.0472], "angle_as_laid_between_film_shortest_in_plane_bond_and_face_shortest_repeat_degrees": 10.3, "k_mesh": [4, 3, 1], "electron_barrier_with_HSE06_edges_eV": 1.28, "ceramic_HSE06_gap_on_its_mesh_eV": 3.32, "barrier_range_over_the_middle_atoms_eV": 0.1, "barrier_definition": "The bulk's HSE06 conduction edge, lined up on the electrostatic potential at the slab's middle atoms, less the slab's r²SCAN+rVV10 Fermi level. The range is the span of those atoms' line-ups. That span is between single sites of a thin, relaxed slab, and isn't the mean's error. In 173 test designs the innermost atoms alone moved the mean by at most about 0.25 eV.", "bulk_HSE06_and_r2SCAN_edges_seconds_on_16_CPUs": 382, "crystals": ["Bi₂O₃ is indexed in P21/c, with a = 5.855 Å, b = 8.078 Å, c = 7.450 Å, β = 112.7°, as DFT relaxed it. It started from the Crystallography Open Database's entry 1526458, which PET-MAD relaxed first."], "structure_relaxed_by_PET_MAD": {"cell_angstrom": [[-7.45, 0.0, 0.0], [-2.931, -10.803, 0.0], [0.0, 0.0, 34.767]], "elements": ["O", "O", "Bi", "Bi", "O", "O", "Bi", "Bi", "O", "O", "O", "O", "Bi", "Bi", "O", "O", "Bi", "Bi", "O", "O", "O", "O", "Bi", "Bi", "O", "O", "Bi", "Bi", "O", "O", "O", "O", "Bi", "Bi", "O", "O", "Bi", "Bi", "O", "O", "O", "O", "Bi", "Bi", "O", "O", "Bi", "Bi", "O", "O", "O", "O", "Bi", "Bi", "O", "O", "Bi", "Bi", "O", "O", "O", "O", "Bi", "Bi", "O", "O", "Bi", "Bi", "O", "O", "O", "O", "Bi", "Bi", "O", "O", "Bi", "Bi", "O", "O", "Cu", "Cu", "Cu", "Cu", "Cu", "Cu", "Cu", "Cu", "Cu", "Cu", "Cu", "Cu", "Cu", "Cu", "Cu", "Cu", "Cu", "Cu", "Cu", "Cu", "Cu", "Cu", "Cu", "Cu", "Cu", "Cu", "Cu", "Cu", "Cu", "Cu", "Cu", "Cu", "Cu", "Cu", "Cu", "Cu", "Cu", "Cu", "Cu", "Cu", "Cu", "Cu", "Cu", "Cu", "Cu", "Cu", "Cu", "Cu", "Cu", "Cu", "Cu", "Cu", "Cu", "Cu", "Cu", "Cu", "Cu", "Cu", "Cu", "Cu"], "positions_angstrom": [[-0.952, -1.35, 5.5], [-6.143, -6.751, 5.5], [-2.568, -0.028, 5.571], [-7.759, -5.429, 5.571], [-6.699, -3.904, 6.56], [-4.439, -9.305, 6.56], [-4.482, -2.929, 6.684], [-9.673, -8.331, 6.684], [-2.055, -4.035, 6.834], [-7.246, -9.437, 6.834], [-3.136, -1.137, 7.316], [-8.327, -6.538, 7.316], [-8.014, -2.336, 7.325], [-5.754, -7.738, 7.325], [-5.839, -1.447, 7.411], [-3.58, -6.848, 7.411], [-2.478, -5.247, 8.508], [-7.669, -10.649, 8.508], [-4.305, -3.868, 8.543], [-9.496, -9.269, 8.543], [-7.99, -3.952, 9.518], [-5.731, -9.353, 9.518], [-6.274, -5.293, 9.622], [-4.014, -10.694, 9.622], [-2.2, -1.435, 10.712], [-7.391, -6.836, 10.712], [-4.384, -2.463, 10.757], [-9.574, -7.865, 10.757], [-6.852, -1.268, 10.879], [-4.593, -6.67, 10.879], [-5.786, -4.162, 11.366], [-3.527, -9.563, 11.366], [-0.855, -2.944, 11.454], [-6.046, -8.346, 11.454], [-3.024, -3.975, 11.466], [-8.215, -9.376, 11.466], [-6.388, -0.121, 12.61], [-4.128, -5.523, 12.61], [-4.65, -1.495, 12.72], [-2.39, -6.896, 12.72], [-0.957, -1.478, 13.636], [-6.145, -6.877, 13.63], [-2.697, -0.115, 13.73], [-7.889, -5.512, 13.718], [-6.776, -3.957, 14.861], [-4.515, -9.365, 14.869], [-4.622, -2.913, 14.885], [-2.347, -8.321, 14.886], [-2.118, -4.127, 14.992], [-7.314, -9.516, 14.992], [-3.182, -1.23, 15.48], [-8.367, -6.638, 15.462], [-8.129, -2.442, 15.572], [-5.86, -7.838, 15.564], [-5.982, -1.392, 15.611], [-3.718, -6.798, 15.582], [-2.604, -5.276, 16.709], [-7.792, -10.641, 16.725], [-4.334, -3.891, 16.864], [-9.505, -9.208, 16.905], [-8.056, -3.954, 17.835], [-5.806, -9.35, 17.839], [-6.289, -5.288, 17.808], [-4.003, -10.66, 17.806], [-2.15, -1.468, 18.935], [-7.34, -6.855, 19.0], [-4.277, -2.338, 18.977], [-9.495, -7.736, 19.102], [-6.878, -1.241, 18.979], [-4.597, -6.656, 19.011], [-5.774, -4.098, 19.512], [-3.512, -9.492, 19.523], [-8.252, -2.966, 19.712], [-5.988, -8.379, 19.73], [-2.987, -3.936, 19.715], [-8.173, -9.333, 19.725], [-6.433, -0.019, 20.683], [-4.248, -5.359, 20.677], [-4.702, -1.405, 20.905], [-2.493, -6.916, 21.169], [-13.213, -3.677, 23.128], [-8.229, -3.699, 23.06], [-14.294, -5.844, 23.094], [-10.692, -3.685, 23.107], [-9.294, -5.865, 22.881], [-7.893, -8.022, 23.081], [-11.845, -5.829, 23.259], [-10.416, -7.99, 22.875], [-9.009, -10.148, 23.23], [-12.906, -8.007, 23.059], [-11.496, -10.152, 23.111], [-7.159, -1.542, 23.133], [-13.954, -10.171, 23.106], [-9.596, -1.526, 23.087], [-12.066, -1.562, 22.868], [-13.39, -2.257, 25.135], [-8.448, -2.285, 25.162], [-7.035, -4.424, 25.155], [-10.938, -2.248, 25.1], [-9.51, -4.466, 25.096], [-8.135, -6.577, 25.11], [-11.996, -4.41, 25.196], [-10.581, -6.608, 25.144], [-9.234, -8.719, 25.143], [-13.102, -6.601, 25.18], [-11.684, -8.73, 25.102], [-10.291, -10.917, 25.184], [-14.192, -8.757, 25.152], [-12.763, -10.908, 25.158], [-15.232, -10.943, 25.142], [-6.16, -0.856, 27.211], [-8.643, -0.856, 27.211], [-7.242, -3.016, 27.211], [-11.126, -0.856, 27.211], [-9.726, -3.016, 27.211], [-8.326, -5.177, 27.211], [-12.209, -3.016, 27.211], [-10.809, -5.177, 27.211], [-9.408, -7.337, 27.211], [-13.292, -5.177, 27.211], [-11.892, -7.337, 27.211], [-10.492, -9.498, 27.211], [-14.375, -7.337, 27.211], [-12.975, -9.498, 27.211], [-15.458, -9.498, 27.211], [-13.398, -3.736, 29.267], [-8.431, -3.736, 29.267], [-14.481, -5.897, 29.267], [-10.915, -3.736, 29.267], [-9.514, -5.897, 29.267], [-8.114, -8.058, 29.267], [-11.998, -5.897, 29.267], [-10.597, -8.058, 29.267], [-9.197, -10.218, 29.267], [-13.081, -8.058, 29.267], [-11.68, -10.218, 29.267], [-7.348, -1.576, 29.267], [-14.164, -10.218, 29.267], [-9.832, -1.576, 29.267], [-12.315, -1.576, 29.267]]}, "structure_relaxed_by_DFT": {"cell_angstrom": [[-7.45, 0.0, 0.0], [-2.931, -10.803, 0.0], [0.0, 0.0, 34.767]], "elements": ["O", "O", "Bi", "Bi", "O", "O", "Bi", "Bi", "O", "O", "O", "O", "Bi", "Bi", "O", "O", "Bi", "Bi", "O", "O", "O", "O", "Bi", "Bi", "O", "O", "Bi", "Bi", "O", "O", "O", "O", "Bi", "Bi", "O", "O", "Bi", "Bi", "O", "O", "O", "O", "Bi", "Bi", "O", "O", "Bi", "Bi", "O", "O", "O", "O", "Bi", "Bi", "O", "O", "Bi", "Bi", "O", "O", "O", "O", "Bi", "Bi", "O", "O", "Bi", "Bi", "O", "O", "O", "O", "Bi", "Bi", "O", "O", "Bi", "Bi", "O", "O", "Cu", "Cu", "Cu", "Cu", "Cu", "Cu", "Cu", "Cu", "Cu", "Cu", "Cu", "Cu", "Cu", "Cu", "Cu", "Cu", "Cu", "Cu", "Cu", "Cu", "Cu", "Cu", "Cu", "Cu", "Cu", "Cu", "Cu", "Cu", "Cu", "Cu", "Cu", "Cu", "Cu", "Cu", "Cu", "Cu", "Cu", "Cu", "Cu", "Cu", "Cu", "Cu", "Cu", "Cu", "Cu", "Cu", "Cu", "Cu", "Cu", "Cu", "Cu", "Cu", "Cu", "Cu", "Cu", "Cu", "Cu", "Cu", "Cu", "Cu"], "positions_angstrom": [[-0.952, -1.35, 5.5], [-6.143, -6.751, 5.5], [-2.568, -0.028, 5.571], [-7.759, -5.429, 5.571], [-6.699, -3.904, 6.56], [-4.439, -9.305, 6.56], [-4.482, -2.929, 6.684], [-9.673, -8.331, 6.684], [-2.055, -4.035, 6.834], [-7.246, -9.437, 6.834], [-3.136, -1.137, 7.316], [-8.327, -6.538, 7.316], [-8.014, -2.336, 7.325], [-5.754, -7.738, 7.325], [-5.839, -1.447, 7.411], [-3.58, -6.848, 7.411], [-2.478, -5.247, 8.508], [-7.669, -10.649, 8.508], [-4.305, -3.868, 8.543], [-9.496, -9.269, 8.543], [-7.99, -3.952, 9.518], [-5.731, -9.353, 9.518], [-6.274, -5.293, 9.622], [-4.014, -10.694, 9.622], [-2.2, -1.435, 10.712], [-7.391, -6.836, 10.712], [-4.384, -2.463, 10.757], [-9.574, -7.865, 10.757], [-6.852, -1.268, 10.879], [-4.593, -6.67, 10.879], [-5.786, -4.162, 11.366], [-3.527, -9.563, 11.366], [-0.855, -2.944, 11.454], [-6.046, -8.346, 11.454], [-3.024, -3.975, 11.466], [-8.215, -9.376, 11.466], [-6.388, -0.121, 12.61], [-4.128, -5.523, 12.61], [-4.65, -1.495, 12.72], [-2.39, -6.896, 12.72], [-0.942, -1.502, 13.615], [-6.13, -6.903, 13.607], [-2.67, -0.122, 13.715], [-7.862, -5.518, 13.703], [-6.749, -3.976, 14.842], [-4.491, -9.384, 14.853], [-4.59, -2.916, 14.849], [-2.322, -8.321, 14.852], [-2.079, -4.154, 14.955], [-7.279, -9.545, 14.958], [-3.149, -1.245, 15.455], [-8.334, -6.652, 15.438], [-8.102, -2.468, 15.556], [-5.843, -7.864, 15.547], [-5.948, -1.403, 15.562], [-3.687, -6.805, 15.54], [-2.582, -5.283, 16.693], [-7.777, -10.652, 16.708], [-4.285, -3.889, 16.808], [-9.469, -9.222, 16.846], [-8.033, -3.962, 17.76], [-5.79, -9.358, 17.765], [-6.267, -5.312, 17.763], [-3.995, -10.685, 17.753], [-2.127, -1.465, 18.893], [-7.319, -6.852, 18.947], [-4.266, -2.374, 18.927], [-9.483, -7.772, 19.04], [-6.864, -1.257, 18.892], [-4.591, -6.673, 18.923], [-5.751, -4.119, 19.452], [-3.506, -9.51, 19.455], [-8.221, -2.979, 19.649], [-5.96, -8.389, 19.668], [-2.954, -3.963, 19.609], [-8.146, -9.361, 19.624], [-6.387, -0.051, 20.63], [-4.175, -5.404, 20.634], [-4.714, -1.477, 20.858], [-2.506, -6.963, 21.082], [-13.224, -3.7, 23.095], [-8.236, -3.704, 23.036], [-14.307, -5.863, 23.046], [-10.703, -3.717, 23.082], [-9.31, -5.873, 22.886], [-7.908, -8.04, 23.051], [-11.872, -5.843, 23.209], [-10.431, -8.005, 22.835], [-9.02, -10.161, 23.18], [-12.919, -8.017, 23.029], [-11.508, -10.176, 23.069], [-7.177, -1.543, 23.095], [-13.97, -10.184, 23.064], [-9.614, -1.544, 23.047], [-12.082, -1.582, 22.843], [-13.403, -2.264, 25.093], [-8.455, -2.288, 25.125], [-7.04, -4.433, 25.118], [-10.942, -2.257, 25.068], [-9.517, -4.471, 25.077], [-8.139, -6.586, 25.081], [-12.008, -4.42, 25.157], [-10.594, -6.612, 25.092], [-9.236, -8.726, 25.098], [-13.109, -6.608, 25.144], [-11.686, -8.74, 25.065], [-10.294, -10.92, 25.15], [-14.191, -8.768, 25.118], [-12.77, -10.916, 25.118], [-15.242, -10.95, 25.099], [-6.162, -0.843, 27.167], [-8.645, -0.843, 27.167], [-7.245, -3.004, 27.167], [-11.129, -0.843, 27.167], [-9.728, -3.004, 27.167], [-8.328, -5.164, 27.167], [-12.212, -3.004, 27.167], [-10.811, -5.164, 27.167], [-9.411, -7.325, 27.167], [-13.295, -5.164, 27.167], [-11.894, -7.325, 27.167], [-10.494, -9.486, 27.167], [-14.378, -7.325, 27.167], [-12.977, -9.486, 27.167], [-15.461, -9.486, 27.167], [-13.4, -3.724, 29.223], [-8.434, -3.724, 29.223], [-14.484, -5.884, 29.223], [-10.917, -3.724, 29.223], [-9.517, -5.884, 29.223], [-8.116, -8.045, 29.223], [-12.0, -5.884, 29.223], [-10.6, -8.045, 29.223], [-9.199, -10.206, 29.223], [-13.083, -8.045, 29.223], [-11.683, -10.206, 29.223], [-7.351, -1.563, 29.223], [-14.166, -10.206, 29.223], [-9.834, -1.563, 29.223], [-12.318, -1.563, 29.223]]}, "notes_on_the_results": {"warnings": ["The ceramic's top, from which the height is taken, is at its highest O, and 0.32 Å above the bare face's. Of the atoms in its outer 1 Å, 1 of 2 O has risen by 0.32 Å. The rest have kept their heights within 0.1 Å."]}, "run_times": ["search of a film's placings with PET-MAD (140 atoms): 139 s on 16 vCPUs (AMD EPYC).", "r²SCAN+rVV10 relaxation of a slab, 5 runs (60 to 140 atoms): 52 to 913 s each on 16 vCPUs (AMD EPYC, Intel Xeon).", "r²SCAN+rVV10 levels of a slab (140 atoms): 369 s on 16 vCPUs (AMD EPYC)."]}